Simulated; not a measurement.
{"formula": "NiSi", "space_group": "Pmmn", "property": "shifts of the vibrations at Γ with pressure", "method": {"name": "harmonic modes at Γ, from force constants by perturbation theory in r²SCAN, in cells with 2% less and more volume, with the shape and atoms relaxed", "program": "The DFT code, with our own scripts for the modes and their slopes", "known_error": "In our only test on a metal, Sb, the slope was nearly twice the measured one, while in 14 insulators without moments, half of 62 measured slopes, all under 10 cm⁻¹ per GPa, were met within 0.4."}, "notes": ["A Grüneisen parameter is −d ln ν/d ln V, and a slope is that times the frequency over the bulk modulus, both at zero pressure and 0 K.", "In our tests on 20 non-magnetic metals in r²SCAN, 1.5 times the k-points along each axis changed the highest line's Grüneisen parameter by 3% or less in 18, and by 10 and 14% in the other two.", "In our tests, two codes' Grüneisen parameters differed by up to 0.15 for lines above 170 cm⁻¹, and mostly by up to 0.4 for those from 90 to 150, and none under 90 was compared.", "The k-points can move a metal's low modes far: in our tests a denser mesh raised one by half in one metal, and made a large imaginary one real in another.", "The remaining notes are on the crystal's structure and ground state.", "The measured crystal that matches it was made under high pressure, and may be only metastable at normal pressure.", "A real form can lie above another if it is made at high pressure or temperature. DFT can also misrank two forms, as r²SCAN puts rutile above anatase, and hcp Co above bcc."], "caution": "Some of these results are doubtful; see the notes after them.", "values": {"highest_mode_slope_cm-1_per_GPa": 3.1, "highest_mode_gruneisen_parameter": 1.31, "least_gruneisen_parameter_of_modes_from_50_cm-1": 1.03, "modes": [{"frequency_cm-1": 186, "symmetry": "B2g", "allowed_in": "Raman", "gruneisen_parameter": 1.23, "slope_cm-1_per_GPa": 1.3, "kinetic_energy_and_motion": "Ni 78%, Si 22%"}, {"frequency_cm-1": 203, "symmetry": "B3g", "allowed_in": "Raman", "gruneisen_parameter": 2.06, "slope_cm-1_per_GPa": 2.4, "kinetic_energy_and_motion": "Ni 83%, Si 17%"}, {"frequency_cm-1": 252, "symmetry": "B3u", "allowed_in": "infrared", "gruneisen_parameter": 1.78, "slope_cm-1_per_GPa": 2.6, "kinetic_energy_and_motion": "Si 68%, Ni 32%"}, {"frequency_cm-1": 256, "symmetry": "Ag", "allowed_in": "Raman", "gruneisen_parameter": 1.46, "slope_cm-1_per_GPa": 2.1, "kinetic_energy_and_motion": "Ni 95%"}, {"frequency_cm-1": 276, "symmetry": "B2u", "allowed_in": "infrared", "gruneisen_parameter": 2.67, "slope_cm-1_per_GPa": 4.2, "kinetic_energy_and_motion": "Si 68%, Ni 32%; stretches Ni–Si"}, {"frequency_cm-1": 279, "symmetry": "B2g", "allowed_in": "Raman", "gruneisen_parameter": 1.84, "slope_cm-1_per_GPa": 3.0, "kinetic_energy_and_motion": "Si 78%, Ni 22%"}, {"frequency_cm-1": 331, "symmetry": "B3g", "allowed_in": "Raman", "gruneisen_parameter": 3.1, "slope_cm-1_per_GPa": 5.9, "kinetic_energy_and_motion": "Si 83%, Ni 17%; stretches Ni–Si"}, {"frequency_cm-1": 385, "symmetry": "B1u", "allowed_in": "infrared", "gruneisen_parameter": 1.03, "slope_cm-1_per_GPa": 2.3, "kinetic_energy_and_motion": "Si 68%, Ni 32%; stretches Ni–Si"}, {"frequency_cm-1": 418, "symmetry": "Ag", "allowed_in": "Raman", "gruneisen_parameter": 1.31, "slope_cm-1_per_GPa": 3.1, "kinetic_energy_and_motion": "Si 95%; stretches Ni–Si"}], "bulk_modulus_GPa": 173, "percent_change_of_axes_for_1_percent_of_volume": {"a": 0.85, "b": 0.01, "c": 0.13}}, "measured": ["Measured: bulk modulus 162 GPa (powder, 300 K, diamond anvil cell XRD to 44 GPa)."], "structure": {"origin_choice": 2, "cell": {"a": 2.963, "b": 3.272, "c": 4.669}, "sites": [["Ni", "2a", 0.25, 0.25, 0.1569], ["Si", "2a", 0.25, 0.25, 0.6566]], "relaxed_in": "r²SCAN", "starting_structure": "a measured one from the Crystallography Open Database"}, "ground_state": {"method": "r²SCAN", "program": "dft", "energy_above_hull_meV_per_atom": 61, "magnetic_order": "none"}, "notes_on_the_results": {"notes": ["If it's really a metal, free electrons largely hide the infrared lines.", "A separate calculation of its harmonic spectrum, by frozen waves, found no imaginary mode at its own wavevectors.", "The remaining notes are on the crystal's structure and ground state.", "The crystal lies 61 meV per atom above another structure of this formula, a measured one (COD 2300558) in space group Pnma."]}, "run_times": {"this_property": ["r²SCAN relaxation in a fixed cell, 8 runs (4 atoms, 4,480 k-points): from 8 s (2 steps) to 16 s (3 steps) on 16 vCPUs (AMD EPYC), summing to 91 s.", "r²SCAN DFPT Γ-point phonons with their ground state, 3 runs (4 atoms, 4,488 k-points): 3.6 to 5.0 min each on 16 vCPUs (AMD EPYC), summing to 12 min.", "Together these used 3.7 vCPU-hours."]}}